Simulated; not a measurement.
{"formula": "Ca10(O2)(PO4)6", "space_group": "P-3", "property": "electric field gradients and quadrupole couplings", "method": {"name": "r²SCAN", "program": "dft", "known_error": "In our tests on 74 crystals, 83 quadrupole couplings of various elements lay typically 10% from the measured ones, and within 25% four times in five, though small ones can be far off."}, "notes": ["The gradients are for atoms at rest. Vzz is the tensor's principal value of largest size. A coupling is the size of eQVzz/h, for the isotope's tabulated quadrupole moment Q (Stone, IAEA, INDC(NDS)-0833, 2021). A site's number counts its element's sites in the structure's order.", "The remaining notes are on the crystal's structure and ground state.", "The gap in r²SCAN is typically 20 to 30% too narrow, by our tests."], "structure": {"cell": {"a": 9.35, "c": 6.839}, "sites": [["Ca", "2d", "1/3", "2/3", 0.0133], ["Ca", "2d", "1/3", "2/3", 0.5172], ["Ca", "6g", -0.0078, 0.2396, 0.2414], ["P", "6g", 0.0283, 0.6316, 0.2538], ["O", "2c", 0, 0, 0.1105], ["O", "6g", 0.0704, 0.7596, 0.4173], ["O", "6g", 0.0982, 0.7286, 0.0622], ["O", "6g", 0.1177, 0.5323, 0.287], ["O", "6g", 0.1596, 0.4832, 0.7569]], "relaxed_in": "r²SCAN", "starting_structure": "a guess, made by putting other elements into another crystal's structure, and relaxing or resizing it with learned potentials"}, "values": {"sites": {"Ca1": {"Vzz_1e21_V_per_m2": -0.53, "asymmetry": 0.0, "isotope": "43Ca", "quadrupole_coupling_size_MHz": 0.526, "highest_NQR_line_MHz": 0.113}, "Ca2": {"Vzz_1e21_V_per_m2": -3.2, "asymmetry": 0.0, "isotope": "43Ca", "quadrupole_coupling_size_MHz": 3.16, "highest_NQR_line_MHz": 0.677}, "Ca3": {"Vzz_1e21_V_per_m2": -3.11, "asymmetry": 0.63, "isotope": "43Ca", "quadrupole_coupling_size_MHz": 3.07, "highest_NQR_line_MHz": 0.63}, "P": {"Vzz_1e21_V_per_m2": 0.52, "asymmetry": 0.49}, "O1": {"Vzz_1e21_V_per_m2": 30.7, "asymmetry": 0.0, "Vzz_axis": "along c (towards a neighbouring O)", "isotope": "17O", "quadrupole_coupling_size_MHz": 19.0, "highest_NQR_line_MHz": 5.7}, "O2": {"Vzz_1e21_V_per_m2": 7.74, "asymmetry": 0.35, "Vzz_axis": "towards a neighbouring P", "isotope": "17O", "quadrupole_coupling_size_MHz": 4.79, "highest_NQR_line_MHz": 1.4}, "O3": {"Vzz_1e21_V_per_m2": 7.44, "asymmetry": 0.05, "Vzz_axis": "towards a neighbouring P", "isotope": "17O", "quadrupole_coupling_size_MHz": 4.61, "highest_NQR_line_MHz": 1.38}, "O4": {"Vzz_1e21_V_per_m2": 7.66, "asymmetry": 0.11, "Vzz_axis": "towards a neighbouring P", "isotope": "17O", "quadrupole_coupling_size_MHz": 4.74, "highest_NQR_line_MHz": 1.42}, "O5": {"Vzz_1e21_V_per_m2": 7.95, "asymmetry": 0.14, "Vzz_axis": "at right angles to c (towards a neighbouring P)", "isotope": "17O", "quadrupole_coupling_size_MHz": 4.92, "highest_NQR_line_MHz": 1.47}}}, "ground_state": {"method": "r²SCAN", "program": "dft", "energy_above_hull_meV_per_atom": 0, "magnetic_order": "none"}, "notes_on_the_results": {"notes": ["By Löwdin's projections, O1's p orbital along the axis of Vzz holds 1.04 electrons, and the two across it 1.84 each on average; O2's p orbital along the axis of Vzz holds 1.57 electrons, and the two across it 1.77 each on average; O5's p orbital along the axis of Vzz holds 1.56 electrons, and the two across it 1.77 each on average. These counts move charge from anions to cations, so they compare only between sites with like neighbours, and to about 0.03 electron. In our tests such counts followed large changes of a gradient, but not always those of about 10%."]}, "run_times": {"this_property": ["r²SCAN single point with electric field gradients (42 atoms, 96 k-points): 17 s on 16 vCPUs (AMD EPYC).", "r²SCAN single point (42 atoms, 96 k-points): 20 s on 16 vCPUs (AMD EPYC).", "Together these used 9.9 vCPU-minutes."]}}